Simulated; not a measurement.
{"formula": "La2Pt7Al12", "space_group": "P-6", "property": "optical response and colour of a metal", "method": {"name": "r²SCAN", "program": "dft", "known_error": "In our tests on 21 metals, its reflectance near 633 nm missed the measured one by 4 percentage points in the median, but by 19 to 28 in copper, TiN and AuAl₂, and in an earlier test by 38 in VN."}, "notes": ["The spectrum is that of independent particles, without local fields or spin–orbit coupling. The free electrons' damping isn't calculated, but taken as 0.1 eV. The transitions between bands are smeared by 0.1 eV, and their lifetimes, which would smooth peaks and dips, are left out.", "A reflectance is a flat surface's at normal incidence, and the colour is that of its mirror reflection in daylight. They and ε are means over polarisations. The film is free-standing and has that mean ε, and the sunlight is AM1.5G. The sphere is far smaller than the wavelength, and a value for a range is a mean over photon energy. The dip is the lowest clear local minimum from 390 to 750 nm, and its place is only rough.", "r²SCAN misplaces the f levels of La, so the transitions from or to them are unreliable.", "The lowest plasmon is taken as the first energy at which ε₁ rises through zero with an ε₂ under 2, or under 5 if that zero is sharp. The strongest peak of energy loss can lie far higher. Over 8 eV ε₁ often grazes zero, so the plasmon can be many eV wide, and another zero could have counted. Its energy hasn't been tested against measurement."], "values": {"unscreened_plasma_energy_of_free_electrons_eV": 3.37, "least_unscreened_plasma_energy_over_polarisations_eV": 2.04, "polarisation_of_plasmon_and_onset": "along c", "lowest_plasmon_eV": 16.1, "interband_onset_eV": null, "reflectance_percent": {"450 nm": 45, "550 nm": 48, "633 nm": 52, "650 nm": 53}, "permittivity_at_633_nm": {"ε1": 0.18, "ε2": 17}, "dip_in_reflectance": {"wavelength_nm": 440, "reflectance_percent": 45}, "interband_ε2": {"0.5 eV": 68, "0.75 eV": 48, "1 eV": 45, "1.25 eV": 28, "1.5 eV": 22, "2 eV": 16, "3 eV": 15, "5 eV": 7.9}, "colour_CIELAB": {"L*": 75, "a*": 1, "b*": 3, "C*": 3}, "sunlight_absorbed_by_an_opaque_piece_percent": 42, "daylight_through_a_10_nm_film_percent": 27, "width_of_hyperbolic_range_eV": 0.0, "absorption_of_a_small_sphere_in_water_um2_per_um3": {"400 to 700 nm": 16, "700 to 1350 nm": 5.3}, "mean_interband_ε2_from_800_to_2500_nm": 40}, "structure": {"cell": {"a": 9.963, "c": 4.207}, "sites": [["La", "1a", 0, 0, 0], ["La", "1d", "1/3", "2/3", 0.5], ["Pt", "1e", "2/3", "1/3", 0], ["Pt", "3j", 0.0293, 0.4477, 0], ["Pt", "3k", 0.2499, 0.2381, 0.5], ["Al", "3j", 0.1377, 0.7506, 0], ["Al", "3j", 0.3786, 0.2036, 0], ["Al", "3k", 0.0208, 0.2811, 0.5], ["Al", "3k", 0.5406, 0.4182, 0.5]], "relaxed_in": "r²SCAN", "starting_structure": "a calculated one from the Alexandria database"}, "ground_state": {"method": "r²SCAN", "program": "dft", "energy_above_hull_meV_per_atom": 24, "magnetic_order": "none"}, "notes_on_the_results": {"notes": ["The free electrons' plasma energy is 3.37 eV (2.0 across c and 5.1 along c). The plasmon is given for light polarised along c, where the crystal conducts best. That polarisation's ε₁ first rises through zero at 2.31 eV, but with an ε₂ of 10 that is too damped to count as a plasmon. The lowest zero that is sharp, or has little loss, is the plasmon at 16.10 eV.", "For light polarised along c, the ε₂ of the transitions between bands is already over 1 at 0.3 eV, the lowest energy that is looked at, so no onset is given. A clear window, in which it stays under 1 just above the plasmon, is looked for only where the plasmon lies under 5 eV.", "At 633 nm, by axis, ε is 2.0 + 19i across c and −3.5 + 11i along c.", "The absorption of a small sphere of it in water has no strong, clear peak between 0.5 and 5 eV, but rises to 61 μm² per μm³ by 5 eV. The sphere's plasmon needs ε₁ near −3.5 and a small ε₂.", "From 1.36 eV to 2.31 eV, ε₁ is negative for one polarisation and positive for another, and that is the widest of several such stretches. But to count as hyperbolic it has to be larger in size than ε₂ in both, and no such range is 0.05 eV wide. Within that stretch it comes nearest at 2.15 eV, where ε is 2.5 + 19i across c and −1.5 + 11i along c."]}, "run_times": {"this_property": ["r²SCAN single point with independent-particle optics (21 atoms, 250 k-points, 262 bands, k·p interpolation between the k-points): 77 s on 16 vCPUs (AMD EPYC)."]}}